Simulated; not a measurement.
{"formula": "C10H10Cl6N2Os", "space_group": "Ibam", "property": "orbital make-up of the electronic states", "method": {"name": "r²SCAN+rVV10, with Löwdin's projections of the states", "program": "our DFT code", "known_error": "In our tests on 61 crystals, our DFT code and VASP agreed within 0.05 eV on a centre and 1 point on a share nine times in ten, but another choice of orbitals often changes a share by 10 to 60% of itself, and typically moves a centre by 0.1 eV, or by 0.3 for an early metal's d and 0.7 for a metal's p."}, "notes": ["Our DFT code projects the states on free atoms' orbitals, made orthogonal by Löwdin's method, and our own script averages over energy, so counts and shares are approximate.", "A shell's centre is the mean energy of the middle 80% of its filled states, over all its element's atoms, and its marks are the means around their 10% and 90% points. Its count includes its share of the bonds, so a formally empty shell has one too.", "Energies are from the valence-band top, and states are counted down to −12 eV. A shell may have gaps between its marks, so its centre is a mean and needn't be a level. Weight in a distant band can pull a mark far out, and the centre too.", "The shares of the highest filled and the lowest empty state are means over any states that are degenerate with them. Those within 0.3 eV can differ, since a flatter band nearby can outweigh that state.", "The rest of the states lies in shells that aren't named, such as most elements' outer s, or in no orbital, as between the atoms. Most metals' empty p shells aren't projected on, so their neighbours' counts and shares take in part of that weight.", "These states are calculated without spin–orbit coupling, which would split Os 5d.", "The remaining notes are on the crystal's structure and ground state.", "Without a U, the gap in r²SCAN+rVV10 of a compound with moments on an open d shell can be several times too narrow.", "The magnetic orders were compared without spin–orbit coupling, which is strong on Os, and can change which is lowest.", "r²SCAN+rVV10 can choose the wrong magnetic order, or give one to a crystal that really has none."], "caution": "Some of these results are doubtful; see the notes after them.", "values": {"filled_shells": {"N 2p": {"electrons_per_atom": 2.8, "centre_eV": -7.81, "lower_mark_eV": -11.0, "upper_mark_eV": -4.2}, "H 1s": {"electrons_per_atom": 0.6, "centre_eV": -7.5, "lower_mark_eV": -10.8, "upper_mark_eV": -5.2}, "Os 5d": {"electrons_per_atom": 6.0, "centre_eV": -3.42, "lower_mark_eV": -5.6, "upper_mark_eV": -0.2}, "C 2p": {"electrons_per_atom": 2.5, "centre_eV": -6.31, "lower_mark_eV": -9.5, "upper_mark_eV": -3.2}, "Cl 3p": {"electrons_per_atom": 5.4, "centre_eV": -3.16, "lower_mark_eV": -5.4, "upper_mark_eV": -1.7}}, "shares_within_0.3_eV_of_the_valence_band_top_percent": {"Os 5d": 65, "Cl 3p": 31, "C 2p": 1, "H 1s": 1, "the rest": 2}, "shares_within_0.3_eV_of_the_conduction_band_bottom_percent": {"Os 5d": 51, "C 2p": 20, "Cl 3p": 20, "N 2p": 6, "the rest": 3}, "shares_of_the_highest_filled_state_percent": {"Os 5d": 64, "Cl 3p": 32, "C 2p": 1, "the rest": 2}, "shares_of_the_lowest_empty_state_percent": {"Os 5d": 67, "Cl 3p": 24, "C 2p": 6, "N 2p": 2, "the rest": 2}}, "structure": {"cell": {"a": 7.108, "b": 12.754, "c": 15.696}, "sites": [["N", "8g", 0, 0.2285, 0.25], ["H", "8g", 0, 0.148, 0.25], ["H", "16k", 0.0913, 0.2303, 0.1246], ["H", "16k", 0.0984, 0.4263, 0.1196], ["Os", "4c", 0, 0, 0], ["C", "8g", 0, 0.4422, 0.25], ["C", "16k", 0.0526, 0.2786, 0.1785], ["C", "16k", 0.0533, 0.3867, 0.177], ["Cl", "8h", 0, 0, 0.1503], ["Cl", "8j", 0.1554, 0.8381, 0], ["Cl", "8j", 0.2121, 0.5836, 0]], "relaxed_in": "r²SCAN+rVV10", "starting_structure": "a measured one from the Crystallography Open Database"}, "ground_state": {"method": "r²SCAN+rVV10", "program": "our DFT code", "energy_above_hull_meV_per_atom": 161, "magnetic_order": "antiferromagnetic"}, "notes_on_the_results": {"notes": ["What a shell has below the lowest energy that is counted, as in the 2s bands of N, O and F, is left out, so its count can be short. That limit may run through a band here, so the marks and centres of N 2p and H 1s may depend on it."]}, "run_times": {"this_property": ["Our DFT code, r²SCAN+rVV10 single point with density of states, with its SCF unconverged (116 atoms, 3×3×3 k-mesh, 180-point k-mesh for the density of states, spin-polarised): 9.1 min on 16 vCPUs (AMD EPYC).", "Our DFT code, r²SCAN+rVV10 single point with density of states (116 atoms, 3×3×3 k-mesh, 180-point k-mesh for the density of states, spin-polarised): 35 min on 32 vCPUs (Intel Xeon).", "Together these used 21 vCPU-hours."]}}